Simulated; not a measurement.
{"formula": "GaAs", "space_group": "F-43m", "property": "a dopant's or impurity's charge states, levels and formation energy", "of": {"defect": "interstitial Cl"}, "series": ["Guests between the atoms in GaAs (F-43m)", "Cl between the atoms in different crystals"], "results": {"r²SCAN": {"method": {"name": "r²SCAN supercell at one k-point, searched from several starting structures in PBEsol, corrected for its size, and set against HSE06's band edges, with the energies of the states that are stable or nearly so from a larger supercell of 128 atoms at four k-points", "program": "VASP 6.6.1 for the supercells and the alignment of the band edges, and our DFT code for the host's permittivities, gap in HSE06 and competing phases, with our own scripts for the search, the relaxations and the size correction", "known_error": "As it's run here, against 10 measured levels of interstitials (all in Si or Ge), this method was 0.08 eV off on average, or 7% of the gap (18% at worst), where guessing mid-gap is 27% off. Any that it didn't find in the gap (2) count as at its edge. That passed our mark. The tests of the method as it's run here weren't blind: the calculation, and our rules for which values count, were refined after results on those cases had been seen, though nothing was fitted to them. Formation energies were checked only for 8 interstitial 3d metals in Si, and were 0.43 eV (16%) from measured ones on average, and mostly too low.", "formation_energies": "They are VASP's, all lowered by 0.03 eV, which is our DFT code's difference from it on single points at a charge of +1, each with its own elements. That is because VASP's PAW files here are lighter."}, "values": {"host_band_gap_in_HSE06_eV": 1.36, "stable_charges": [1, -1], "transition_levels": [{"charges": "+1/-1", "above_valence_band_eV": 0.97, "below_conduction_band_eV": 0.39}], "formation_energy_with_fermi_level_at_valence_band_top_eV": {"+1": 2.63, "-1": 4.56}, "formation_energy_with_fermi_level_in_mid_gap_eV": 3.31, "growth_for_these_energies": {"favours_the_defect": "most", "chemical_potentials_from_elements_at_0_K_eV": {"Cl": -1.45}, "in_equilibrium_with": ["elemental As", "solid GaCl₃ from the Materials Project"]}}, "bader_charges": {"method": "Bader's partition of r²SCAN's density in our DFT code, on VASP's structures and spins, in units of e. They are usually much smaller than formal charges.", "by_the_cell's_charge": {"+1": {"guest": -0.59, "nearest_neighbours": [{"element": "Ga", "count": 1, "mean_charge": 0.87, "in_the_perfect_crystal": 0.77}, {"element": "As", "count": 1, "mean_charge": -0.29, "in_the_perfect_crystal": -0.77}]}, "−1": {"guest": -0.76, "nearest_neighbours": [{"element": "Ga", "count": 4, "mean_charge": 0.85, "in_the_perfect_crystal": 0.77}, {"element": "As", "count": 6, "mean_charge": -0.76, "in_the_perfect_crystal": -0.77}]}}}, "second_code": {"method": "Our DFT code repeated the stable states in r²SCAN as single points on VASP's structures and spins, with its own PAW files and its own energies of the elements. It then searched each for a lower electronic state, with the spin free and the atoms held. The structures, the band edges, any change in a larger supercell and any hydrogen-like estimate are taken from the first calculation, so those aren't checked.", "levels_above_valence_band": {"(+1/−1)": {"VASP_eV": 0.97, "dft_eV": 0.97, "difference_as_percent_of_the_gap": 0.3}}, "formation_energy_from_the_elements_in_mid_gap": {"VASP_eV": 1.88, "dft_eV": 1.85, "difference_as_percent": -1.3}, "search_by_charge": {"+1": "It found no state more than 0.05 eV lower.", "−1": "It found no state more than 0.05 eV lower."}}, "g0w0": {"method": "Our DFT code ran G₀W₀ from r²SCAN, without spin–orbit coupling, on the host's own cell, with a k-mesh of 4×4×4, and on the defect's closed shells, with the supercell's 54 sites and one k-point. A closed shell's quasiparticle gives the level with the atoms held, and our own code corrects that for the cell's size, taking its charge as a point. VASP's energy of the relaxation that follows is added where an electron leaves, and subtracted where one arrives. A level that takes several electrons at once is the mean of its steps. These levels weren't converged in the cell's size or checked against measurements, and a d or f level can depend strongly on the functional from which G₀W₀ starts.", "host's_gap_eV": 1.41, "levels": {"(+1/−1)": {"r²SCAN's_level_as_percent_of_HSE06's_gap": 71, "no_value_in_G₀W₀": "Some of the charge went to a band."}}}}, "HSE06": {"method": {"name": "HSE06 supercell at one k-point, with the atoms relaxed from where r²SCAN left them after a search in PBEsol, and corrected for its size, with r²SCAN's changes of energy in a larger supercell of 128 atoms at four k-points", "program": "Our DFT code, after the semilocal runs in VASP 6.6.1, with our own scripts for the search, the relaxations and the size correction", "known_error": "As it's run here, against 9 measured levels of interstitials (all in Si or Ge), this method was 0.13 eV off on average, or 12% of the gap (28% at worst), where guessing mid-gap is 26% off. Any that it didn't find in the gap (2) count as at its edge. That missed our pass mark, since it lacked over a fifth of the levels. It gave no value for 1 more. The tests of the method as it's run here weren't blind: the calculation, and our rules for which values count, were refined after results on those cases had been seen, though nothing was fitted to them."}, "values": {"host_band_gap_eV": 1.36, "stable_charges": [1, -1], "transition_levels": [{"charges": "+1/-1", "above_valence_band_eV": 1.0, "below_conduction_band_eV": 0.36}]}}, "DD-RSH-CAM": {"method": {"name": "DD-RSH-CAM supercell at one k-point, with the atoms relaxed from where r²SCAN left them after a search in PBEsol, and corrected for its size, with r²SCAN's changes of energy in a larger supercell of 128 atoms at four k-points", "program": "Our DFT code, after the semilocal runs in VASP 6.6.1, with our own scripts for the search, the relaxations and the size correction", "known_error": "As it's run here, against 9 measured levels of interstitials (all in Si or Ge), this method was 0.23 eV off on average, or 20% of the gap (54% at worst), and mostly too high, where guessing mid-gap is 26% off. Any that it didn't find in the gap (2) count as at its edge. That missed our pass mark, since it lacked over a fifth of the levels. It gave no value for 1 more. The tests of the method as it's run here weren't blind: the calculation, and our rules for which values count, were refined after results on those cases had been seen, though nothing was fitted to them."}, "values": {"host_band_gap_eV": 1.57, "stable_charges": [1, -1], "transition_levels": [{"charges": "+1/-1", "above_valence_band_eV": 1.0, "below_conduction_band_eV": 0.58}]}}}, "agreement": "The functionals r²SCAN, HSE06 and DD-RSH-CAM agree that this defect can turn positive (a donor level) or negative (an acceptor level), and that it is stable at a charge of +1 and −1. A level counts here however deep it is, and needn't dope the crystal. The one level that can be compared is (+1/−1): r²SCAN, HSE06 and DD-RSH-CAM put it 71%, 74% and 64% of the way up their gaps, and differ by 10% of the gap. These results aren't independent: the hybrids start from r²SCAN's structures and spins, or from each other's, and try no other charge, and r²SCAN takes HSE06's band edges.", "formation_energy_from_the_elements_in_mid_gap": {"about": "The guest comes from its element at 0 K, and any atom that it replaces returns to its own, so no compound limits their chemical potentials. The Fermi level is in the middle of HSE06's gap, and each method has its own lowest charge there. The elements have r²SCAN's structures and magnetic orders in each method, but for weak moments and moves worth under 0.05 eV, and any change that r²SCAN found in a larger supercell is added in each. Unless it's noted otherwise, the r²SCAN and rev-vdW-DF2 values are VASP's, shifted by our DFT code's difference from it on single points in r²SCAN. The HSE06 value comes from the same code and supercells as its levels, with no dispersion forces. The rev-vdW-DF2 value comes from single points in VASP on r²SCAN's structures and spins, at each charge within 0.5 eV of the lowest in r²SCAN. HSE06's and rev-vdW-DF2's formation energies haven't been checked against measurements.", "r²SCAN": {"program": "VASP, shifted towards our DFT code", "charge": 1, "energy_eV": 1.85}, "HSE06": {"program": "our DFT code", "charge": 1, "energy_eV": 1.99, "by_charge_with_fermi_level_at_valence_band_top_eV": {"+1": 1.31, "−1": 3.31}}, "rev-vdW-DF2": {"program": "VASP, shifted towards our DFT code", "charge": 1, "energy_eV": 1.54}, "agreement": {"on_the_sign": "they agree", "spread_eV": 0.45, "spread_as_percent_of_the_mean_size": 25}}, "explaining_quantities": {"about": "These are for the first supercell, and the charges that came out stable, except those whose energy is only an estimate. Each functional relaxes from the last one's structure, and stops once it's predicted to gain under 8 meV more (16 in r²SCAN, after its first step), so distances may be a few hundredths of an Å off its own minimum, or still the last one's. One k-point can split bonds that should be equal, by as much as 6% for a soft centre in a narrow gap, and so a splitting of that size doesn't show a real distortion. A guest's move off its site may be false too. Orbitals are Kohn–Sham ones at the supercell's one k-point, which misses the band edges, and count from that functional's own valence-band top with no correction for the cell's charge, so they aren't transition levels. The nearest atoms needn't all be bonded.", "host_band_edges_on_r²SCAN's_structure_with_the_mean_potentials_aligned": {"r²SCAN": {"valence_band_top_eV": 0.0, "conduction_band_bottom_eV": 0.93}, "HSE06": {"valence_band_top_eV": -0.17, "conduction_band_bottom_eV": 1.19}}, "host_static_permittivity_in_r²SCAN_principal_values": [13.6, 13.6, 13.6], "r²SCAN": {"moments_and_shares": "within VASP's atomic spheres", "by_charge": {"+1": {"nearest_atoms_Å": {"Ga": [2.25, 3.03], "As": [2.37, 2.84]}, "largest_move_of_a_host_atom_Å": 0.88, "the_cell's_moment_μB": 0, "highest_filled_orbital": {"eV": -0.26, "percent_on_the_guest": 1}, "lowest_empty_orbital": {"eV": 1.79, "percent_on_the_guest": 1}}, "-1": {"nearest_atoms_Å": {"Ga": [2.45, 2.46, 2.49, 2.5], "As": [2.96, 2.96, 2.96, 2.96, 2.96, 2.96]}, "largest_move_of_a_host_atom_Å": 0.15, "the_cell's_moment_μB": 0, "highest_filled_orbital": {"eV": -0.01, "percent_on_the_guest": 8}, "lowest_empty_orbital": {"eV": 1.91, "percent_on_the_guest": 0}}}}, "HSE06": {"moments_and_shares": "Hirshfeld's and Voronoi's, in our DFT code", "by_charge": {"+1": {"nearest_atoms_Å": {"Ga": [2.25, 3.03], "As": [2.34, 2.85]}, "largest_move_of_a_host_atom_Å": 0.88, "the_cell's_moment_μB": 0, "highest_filled_orbital": {"eV": -0.33, "percent_on_the_guest": 1}, "lowest_empty_orbital": {"eV": 2.24, "percent_on_the_guest": 1}}, "-1": {"nearest_atoms_Å": {"Ga": [2.45, 2.46, 2.5, 2.5], "As": [2.94, 2.94, 2.95, 2.95, 2.95, 2.95]}, "largest_move_of_a_host_atom_Å": 0.14, "the_cell's_moment_μB": 0, "highest_filled_orbital": {"eV": -0.08, "percent_on_the_guest": 6}, "lowest_empty_orbital": {"eV": 2.35, "percent_on_the_guest": 0}}}}, "DD-RSH-CAM": {"moments_and_shares": "Hirshfeld's and Voronoi's, in our DFT code", "by_charge": {"+1": {"nearest_atoms_Å": {"Ga": [2.24, 3.03], "As": [2.34, 2.85]}, "largest_move_of_a_host_atom_Å": 0.87, "the_cell's_moment_μB": 0, "highest_filled_orbital": {"eV": -0.31, "percent_on_the_guest": 1}, "lowest_empty_orbital": {"eV": 2.28, "percent_on_the_guest": 1}}, "-1": {"nearest_atoms_Å": {"Ga": [2.44, 2.46, 2.49, 2.49], "As": [2.94, 2.94, 2.95, 2.95, 2.95, 2.95]}, "largest_move_of_a_host_atom_Å": 0.14, "the_cell's_moment_μB": 0, "highest_filled_orbital": {"eV": -0.06, "percent_on_the_guest": 6}, "lowest_empty_orbital": {"eV": 2.42, "percent_on_the_guest": 0}}}}}, "structure": {"host": {"relaxed_in": "r²SCAN", "relaxed_by": "our DFT code", "cell": {"a": 5.668}, "sites": [["Ga", "4a", 0, 0, 0], ["As", "4c", 0.25, 0.25, 0.25]], "starting_structure": "a measured one from the Crystallography Open Database"}, "defect_in_r²SCAN": {"supercell_vectors_Å": [[-8.502, 0.0, 8.502], [0.0, 8.502, 8.502], [-8.502, 8.502, 0.0]], "the_16_nearest_atoms_from_the_guest_by_charge_Å": {"+1": [["Ga", -0.8, 1.97, 0.76], ["As", 1.66, -0.13, -1.68], ["As", -2.02, 0.2, 1.99], ["Ga", 2.7, -1.35, 0.25], ["Ga", -0.28, -1.34, -2.74], ["As", 1.1, -2.59, 1.67], ["As", -1.7, -2.57, -1.12], ["Ga", -0.35, -1.22, 3.15], ["Ga", -3.19, -1.21, 0.32], ["As", 1.09, 3.02, 1.77], ["As", -1.8, 3.01, -1.13], ["Ga", 2.51, 1.92, -2.54], ["Ga", -0.33, -4.04, 0.29], ["As", 3.93, 0.17, 1.71], ["Ga", 2.48, 1.54, 3.14], ["As", -1.74, 0.18, -3.96]], "-1": [["Ga", -1.41, 1.41, -1.41], ["Ga", 1.42, 1.42, 1.42], ["Ga", -1.44, -1.44, 1.44], ["Ga", 1.44, -1.45, -1.44], ["As", 2.96, -0.01, 0.0], ["As", -2.96, -0.01, 0.01], ["As", 0.0, -2.96, 0.0], ["As", 0.0, -0.02, -2.96], ["As", -0.01, -0.01, 2.96], ["As", 0.0, 2.96, 0.01], ["Ga", 1.42, 4.28, -1.42], ["Ga", 1.42, 1.4, -4.29], ["Ga", -4.28, -1.44, -1.41], ["Ga", 4.29, 1.4, -1.42], ["Ga", 1.42, -1.44, 4.28], ["Ga", 4.28, -1.44, 1.42]]}}}, "notes": {"on all the methods": ["Charges from +1 to −1 were calculated, in a supercell of 54 atoms whose images lie 12.0 Å apart. There, at one mean-value k-point, away from Γ, VASP relaxed 52 defect structures with PBEsol, and then, with r²SCAN, the best at each charge that the defect held. A relaxation stops, often at its first step in the second functional, once it is predicted to gain under 4 meV more in the first or 8 meV in the second (16 after its first step), and that gain is counted. One that runs out of steps may have up to 50 meV left. The size correction (after Kumagai and Oba) uses a static permittivity of 13.6. Of the structures in PBEsol, 36 began from random places, at charges of +1, 0 and −1. Where PBEsol left other forms near the best there, the lowest few were relaxed in r²SCAN too. Last, three in PBEsol began from the best structure of a nearby charge. That stage found no clearly lower state that is counted. Since the first supercell's size can decide between close structures, two more of them, at charges of +1 and −1, were relaxed in r²SCAN in a larger one too. No clearly lower state came of that.", "Only its likeliest places and some random ones were calculated, so a lower one may have been missed.", "A guest that takes a host atom's site, and leaves that atom between the others, can count as this defect too, but the search often misses such forms. The values aren't compared with those of the two as separate defects, which may cost less.", "Only the nearest neighbours are listed, so longer bonds may be left out.", "Every value leaves out spin–orbit coupling, which in r²SCAN narrows the host's gap by 0.11 eV (11%).", "The host was relaxed with its symmetry kept. On a coarser k-mesh that both codes took, VASP's gap with the supercell's PAW files differs from our DFT code's in HSE06 by −0.016 eV (−1.2%), and in DD-RSH-CAM by −0.075 eV (−4.7%). The conduction-band bottom is set by our DFT code's gap, so depths below it from VASP's cells would change by as much against VASP's own.", "DD-RSH-CAM's share of exact exchange comes from the electronic permittivity in r²SCAN, and wasn't made self-consistent. Fitted to the screening in the random-phase approximation on r²SCAN's bands, its inverse range is 1.20 Å⁻¹.", "The search can still miss a lower structure. In 91 settled defects of a random sample, twelve further random starting structures at each charge that they held lowered the least energy at some Fermi level by over 0.1 eV in 11, in r²SCAN's first supercell. The median of those falls was 0.4 eV (17% of the gap), and the largest 1.9 eV. Counting unstable charges too, 27 of 424 states fell by over 0.1 eV. This record's values include no such further random structures.", "To scale any error here, 0.1 eV is 7.4% of this crystal's gap in HSE06. The tests and other runs of ours that the methods' notes cite mostly used earlier builds of the programs."], "on r²SCAN": ["Aligned by the mean electrostatic potential, HSE06's valence-band top lies 0.17 eV below r²SCAN's, and its conduction-band bottom 0.25 eV above r²SCAN's, whose gap is 0.93 eV with the supercell's settings. Unless it is said below, a deep level stays put while those edges move, so its depth changes by that edge's shift.", "With r²SCAN, VASP also relaxed the states that are stable or nearly so in a larger supercell, of 128 atoms whose images lie 16.0 Å apart, and corrected them likewise. That changed their energies by +0.46 eV at +1, +0.37 eV at 0 and −0.11 eV at −1. In that cell they and the perfect crystal were last relaxed with four k-points in place of one, which by itself changed their energies by up to 0.23 eV. The results include those changes, while the structures are the first cell's. Any other charge takes the change of the nearest one that was repeated. Counting from the valence-band top, the first cell alone gave (+1/−1) at 1.25 eV. A still larger cell might move (+1/−1) and the formation energy by up to as much again, either way.", "The level (+1/−1) takes more than one electron at once (negative U), and there the charge 0 lies 0.38 eV higher by a hydrogen-like estimate.", "At a charge of −1, it has 4 Ga at 2.45 to 2.50 Å and 6 As at 2.96 Å. At a charge of +1, it has 1 Ga at 2.25 Å and 1 As at 2.37 Å, and one As atom has moved 0.9 Å away from it.", "From its element at 0 K, whatever else that would form, it costs 1.45 eV less.", "Cl₂ is taken as no richer than at 1000 K and 1 bar, and all else is at 0 K.", "The chemical potentials rest on energies at 0 K in r²SCAN, by our DFT code, of the elements, the host and any competing phases, each relaxed within its symmetry and searched for lower magnetic states in small cells. Those phases were picked from lists of known and predicted crystals by earlier calculations and learned potentials' estimates, so one may have been missed. Unmeasured cells that seem to be only the host with a little of the guest weren't counted.", "The potentials depend on a compound that is made of molecules, and is counted as a solid at 0 K. If it's a gas in a real growth, the defect's cost could differ by an eV or more."], "on HSE06": ["Our DFT code then relaxed the perfect cell and three of the defect's structures in HSE06, on the same lattice. The perfect cell's atoms hardly moved. The valence-band top is the perfect cell's highest level, moved by HSE06's step from its k-point to the true top, and the gap of 1.4 eV is HSE06's by our DFT code.", "At each structure's end our DFT code searched for a lower electronic state, with the net spin free. The atoms were held in that search, so it can miss a state that is lower only once they have moved. For the states that count it found none more than 0.03 eV lower.", "With r²SCAN, VASP also relaxed the states that are stable or nearly so in a larger supercell, of 128 atoms whose images lie 16.0 Å apart, and corrected them likewise. That changed their energies by +0.46 eV at +1, +0.37 eV at 0 and −0.11 eV at −1. In that cell they and the perfect crystal were last relaxed with four k-points in place of one, which by itself changed their energies by up to 0.23 eV. HSE06 wasn't run in that cell, and its energies at those charges are given the same changes. A still larger cell might move a level by up to as much again, either way. Any other charge takes the change of the nearest one that was repeated.", "As the Fermi level rises through the gap, the defect's charge goes from +1 to −1. (+1/−1) lies 1.00 eV above the valence-band top and 0.36 eV below the conduction-band bottom. It takes more than one electron at once (negative U), and there the charge 0 lies 0.35 eV higher by a hydrogen-like estimate.", "Counting from the valence-band top, the study from r²SCAN's energies, in the same gap, has (+1/−1) at 0.97 eV.", "At a charge of −1, it has 4 Ga at 2.45 to 2.50 Å and 6 As at 2.95 Å. At a charge of +1, it has 1 Ga at 2.25 Å and 1 As at 2.34 Å, and one As atom has moved 0.9 Å away from it.", "The defect's own relaxation in HSE06 gained 0.01 eV at +1, 0.01 eV at 0 and 0.00 eV at −1."], "on DD-RSH-CAM": ["Our DFT code then relaxed the perfect cell and three of the defect's structures in DD-RSH-CAM, on the same lattice. The perfect cell's atoms hardly moved. The valence-band top is the perfect cell's highest level, moved by DD-RSH-CAM's step from its k-point to the true top, and the gap of 1.6 eV is DD-RSH-CAM's by our DFT code. DD-RSH-CAM's share of exact exchange falls from 100% at short range to 9% at long range, which is the inverse of the crystal's electronic permittivity, and is half way between at 0.4 Å.", "At each structure's end our DFT code searched for a lower electronic state, with the net spin free. The atoms were held in that search, so it can miss a state that is lower only once they have moved. For the states that count it found none more than 0.03 eV lower.", "With r²SCAN, VASP also relaxed the states that are stable or nearly so in a larger supercell, of 128 atoms whose images lie 16.0 Å apart, and corrected them likewise. That changed their energies by +0.46 eV at +1, +0.37 eV at 0 and −0.11 eV at −1. In that cell they and the perfect crystal were last relaxed with four k-points in place of one, which by itself changed their energies by up to 0.23 eV. DD-RSH-CAM wasn't run in that cell, and its energies at those charges are given the same changes. A still larger cell might move a level by up to as much again, either way. Any other charge takes the change of the nearest one that was repeated.", "As the Fermi level rises through the gap, the defect's charge goes from +1 to −1. (+1/−1) lies 1.00 eV above the valence-band top and 0.58 eV below the conduction-band bottom. It takes more than one electron at once (negative U), and there the charge 0 lies 0.57 eV higher by a hydrogen-like estimate.", "Counting from the valence-band top, the study from r²SCAN's energies, in HSE06's gap of 1.4 eV, has (+1/−1) at 0.97 eV. That puts (+1/−1) 0.39 eV below HSE06's conduction-band bottom.", "At a charge of −1, it has 4 Ga at 2.44 to 2.49 Å and 6 As at 2.95 Å. At a charge of +1, it has 1 Ga at 2.24 Å and 1 As at 2.34 Å, and one As atom has moved 0.9 Å away from it.", "The defect's own relaxation in DD-RSH-CAM gained 0.01 eV at +1, 0.01 eV at 0 and 0.01 eV at −1."]}, "run_times": ["HSE06 single point, with a search for lower states, in our DFT code (54 atoms): 215 s on 8 vCPUs (AMD EPYC).", "HSE06 relaxation, with a search for lower states, in our DFT code (54 atoms): 106 s on 8 vCPUs (AMD EPYC).", "HSE06 band edges of the host in our DFT code (2 atoms): 6 s on 16 vCPUs (AMD EPYC).", "HSE06 relaxation, with a search for lower states, in our DFT code, 3 runs (55 atoms): 12 to 17 s each on one H200.", "DD-RSH-CAM single point, with a search for lower states, in our DFT code (54 atoms): 335 s on 8 vCPUs (AMD EPYC).", "DD-RSH-CAM relaxation, with a search for lower states, in our DFT code (54 atoms): 195 s on 8 vCPUs (AMD EPYC).", "DD-RSH-CAM band edges of the host in our DFT code (2 atoms): 8 s on 16 vCPUs (AMD EPYC).", "DD-RSH-CAM relaxation, with a search for lower states, in our DFT code, 3 runs (55 atoms): 19 to 23 s each on one H200.", "HSE06 single point of a reference in our DFT code (2 atoms): 5 s on 8 vCPUs (AMD EPYC).", "r²SCAN single point, with a search for lower states, in our DFT code, 3 runs (54 to 55 atoms): 32 to 97 s each on 8 vCPUs (AMD EPYC, Intel Xeon).", "r²SCAN single point of a reference in our DFT code (2 atoms): 3 s on 8 vCPUs (AMD EPYC).", "G₀W₀ of the host in our DFT code (2 atoms): 6 s on 16 vCPUs (AMD EPYC).", "G₀W₀ of a doped supercell in our DFT code, 2 runs (55 atoms): 62 to 147 s each on 16 vCPUs (AMD EPYC)."]}